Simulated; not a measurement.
{"material": "amorphous Si₆₇H₂₀N₇C₆ at 2.205 g/cm³", "nominal_atomic_percent": {"C": 6.0, "H": 20.0, "N": 7.0, "Si": 67.0}, "how_its_cells_were_made": "Learned potentials (NEPs) cooled 6 melts of about 117 atoms (starting temperature 2400 to 2600 K) at 5.2 to 21 K/ps, at the stated density. Of several coolings of each, the amorphous one of lowest energy was annealed by the learned potential PET-MAD. The amorphous ones were 6 from NEP89. VASP, in r²SCAN+rVV10 without spin, then relaxed each glass's atoms at 0 K. Springs hindered gas molecules from forming while it was hot. The density is an input. So fast a quench leaves far more dangling bonds than a real film has, and the composition may really crystallise or unmix.", "caution": "Some of these results are doubtful; see the notes after them.", "remarks": ["Some of these results are doubtful; see the notes after them."], "cell": "Number 2 of 6. One cell's values scatter about the glass's.", "atoms_in_the_cell": {"C": 7, "H": 22, "N": 8, "Si": 76}, "structure": {"method": "A learned potential's quench, last relaxed in r²SCAN+rVV10 by our DFT code.", "cubic_cell_side_angstrom": 12.101, "positions_angstrom": {"C": [[8.06, 5.94, 4.17], [9.31, 5.52, 4.91], [0.64, 5.22, 7.51], [11.49, 4.59, 6.94], [9.23, 6.46, 0.82], [9.31, 3.54, 11.99], [6.88, 6.09, 5.13]], "H": [[4.89, 6.13, 6.37], [7.11, 6.8, 5.93], [6.63, 5.12, 5.58], [4.68, 3.33, 6.72], [10.63, 5.23, 7.13], [11.27, 3.62, 7.39], [11.57, 4.45, 5.86], [11.47, 6.21, 3.47], [9.46, 8.15, 5.6], [5.99, 6.45, 4.62], [7.58, 8.59, 6.75], [6.55, 1.63, 6.54], [1.53, 4.6, 7.37], [9.11, 7.07, 7.75], [10.09, 5.17, 4.25], [0.83, 6.18, 7.03], [9.72, 6.32, 5.52], [9.07, 4.69, 5.59], [9.54, 4.31, 2.51], [0.52, 5.4, 8.58], [11.31, 8.1, 6.78], [7.8, 5.13, 3.47]], "N": [[9.32, 5.82, 10.1], [9.38, 7.47, 1.9], [7.81, 8.98, 3.8], [8.74, 10.7, 5.92], [11.78, 4.5, 1.16], [11.65, 4.12, 10.39], [6.71, 7.11, 1.94], [9.2, 3.37, 9.01]], "Si": [[0.23, 3.27, 2.35], [10.01, 9.09, 1.56], [3.62, 6.9, 6.39], [8.32, 0.32, 12.08], [7.63, 10.04, 7.11], [6.68, 7.64, 9.77], [0.83, 1.61, 7.91], [2.21, 11.76, 8.16], [0.67, 9.1, 4.12], [2.46, 3.95, 11.09], [8.61, 10.34, 9.19], [11.44, 0.07, 3.92], [5.47, 6.39, 11.27], [9.75, 7.1, 11.2], [7.74, 4.09, 8.27], [0.08, 9.0, 7.59], [1.94, 10.29, 9.97], [2.49, 11.48, 1.56], [9.91, 4.18, 10.33], [6.09, 3.53, 9.87], [9.8, 12.1, 5.68], [3.48, 11.8, 3.58], [1.33, 8.07, 9.33], [4.43, 0.34, 7.85], [11.98, 1.1, 11.51], [5.61, 1.2, 9.75], [8.21, 8.9, 10.97], [1.84, 3.63, 4.07], [5.3, 10.36, 7.21], [10.8, 10.03, 3.49], [3.97, 9.75, 10.97], [12.05, 9.15, 0.44], [7.81, 0.34, 9.82], [6.91, 10.28, 2.94], [4.91, 1.05, 11.98], [2.25, 6.98, 1.6], [3.29, 2.56, 0.63], [8.03, 7.43, 3.03], [9.12, 9.38, 4.86], [4.2, 2.01, 6.2], [4.68, 9.68, 3.46], [4.87, 1.56, 3.99], [1.7, 9.33, 2.04], [0.69, 6.89, 3.52], [3.84, 3.38, 2.77], [4.2, 5.02, 9.92], [3.87, 7.77, 0.1], [1.88, 2.08, 5.85], [7.23, 6.01, 0.68], [0.41, 4.99, 11.71], [3.38, 7.02, 8.7], [1.33, 1.42, 1.18], [10.91, 10.59, 8.86], [8.7, 1.74, 4.49], [0.02, 7.28, 11.15], [10.88, 0.52, 7.71], [4.62, 11.02, 0.66], [4.9, 8.87, 9.0], [8.31, 6.29, 8.74], [0.65, 2.77, 10.01], [9.08, 1.73, 8.45], [10.47, 1.95, 2.87], [1.71, 10.05, 6.14], [6.78, 1.64, 1.09], [10.01, 4.74, 1.17], [7.81, 2.43, 6.58], [8.08, 10.26, 0.82], [12.03, 10.92, 10.94], [5.04, 7.64, 2.17], [1.52, 0.0, 4.85], [3.95, 9.15, 5.69], [7.41, 3.67, 0.08], [2.35, 5.83, 4.72], [3.85, 5.8, 2.95], [6.95, 0.7, 3.28], [9.99, 1.82, 0.46]]}}, "density": {"method": "It's an input.", "g_per_cm3": 2.21}, "pressure": {"method": "The static pressure at that density, in r²SCAN+rVV10 by our DFT code.", "known_error": "It was within 1.5 GPa of VASP's in 19 films. It depends on the quench, and isn't a prediction of a deposited film's stress.", "gpa": 0.6}, "thermal_conductivity": {"method": "Calculated by the harmonic theory of Allen and Feldman, in r²SCAN+rVV10 without spin, by our plane-wave PAW DFT code. That relaxed the cell's atoms again at its volume, to 0.003 eV/Å, and found its force constants by perturbation theory, at 500 eV and the k-point (¼, ¼, ¼). They were interpolated to 4×4×4 wavevectors. The long-ranged forces of the Born charges are left out in this cell, where the filled and empty levels at that k-point, which may be a defect's, lie within 0.5 eV, and the levels there are smeared by 0.05 eV. A mode's diffusivity sums its couplings to the others by the heat flux, and we gave that sum's delta function a Gaussian's standard deviation of 1.2 meV, which is four spacings of the lower half of the modes. The modes have Bose–Einstein statistics, and the structure is frozen at every temperature. Anharmonicity, the long free paths of sound waves, any electrons' heat and a film's interfaces are left out.", "known_error": "It failed its check, and can read far too low. For 17 films of silicon nitride, silicon and carbon at room temperature, it gave a median 0.7 of the measured value, and 0.4 to 1.0 for eight in ten. It told them apart no better than one constant does. Hydrogenated silicon came out at a third of the measured value, and a bulk diamond-like carbon at under a tenth. Three carbon films read 0.8 to 1.5 at room temperature, and 0.4 to 0.9 at 100 K.", "cautions": ["Some of these results are doubtful; see the notes after them."], "at_300_k_w_per_m_k": 0.638, "along_x_y_and_z_at_300_k_w_per_m_k": [0.64, 0.658, 0.616], "by_temperature_w_per_m_k": {"100 K": 0.373, "150 K": 0.495, "200 K": 0.567, "250 K": 0.611, "300 K": 0.638, "400 K": 0.669, "500 K": 0.685, "600 K": 0.694}, "notes_on_the_results": {"cautions": ["In this cell, halving or doubling the Gaussian changes the value at 100 K by 13%."]}}, "notes_on_the_results": {"caution": ["Some or all of this glass's cells have partly unmixed, into domains about as wide as a cell. So the values can depend on the cell's size, and needn't be a uniform glass's."], "remarks": ["The cells together hold free molecules, which a real film might lose: 2 C2H6, 4 CH4."]}, "run_times": ["r²SCAN+rVV10 relaxation, perturbation theory and Allen–Feldman sums in our DFT code (113 atoms): 1,441 s on 16 vCPUs (AMD EPYC)."]}